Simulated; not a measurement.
{"formula": "Cu2CdGeSe3S", "space_group": "Cm", "property": "point defect", "of": {"defect": "Li on Cd's site"}, "method": {"name": "HSE06 supercell at one k-point, with the atoms held where r²SCAN left them after a search in PBEsol, and corrected for its size", "program": "VASP 6.6.1, with our DFT code for the band gap and the permittivities, and pydefect 0.10.1 for the correction"}, "notes": ["Only the nearest neighbours are listed, so longer bonds may be left out.", "A shallow level's depth isn't the hybrid's own, since the model takes its mass and permittivity from the study in r²SCAN.", "The remaining notes are on the crystal's structure and ground state.", "r²SCAN puts Cu's and Ag's filled d levels too high, so such a compound's gap is typically 0.6 to 1.1 eV too narrow, and can close."], "caution": "Some of these results are doubtful; see the notes after them.", "values": {"host_band_gap_eV": 1.02, "stable_charges": [0, -1], "transition_levels": [{"charges": "0/-1", "above_valence_band_eV": 0.04, "below_conduction_band_eV": 0.98, "kind": "shallow acceptor"}]}, "structure": {"cell": {"a": 8.054, "b": 8.074, "c": 6.76, "beta": 126.05}, "sites": [["Cu", "4b", 0, 0.2356, 0], ["Cd", "2a", 0.4869, 0, 0.4781], ["Ge", "2a", 0.9993, 0, 0.4831], ["Se", "2a", 0.6307, 0, 0.2102], ["Se", "4b", 0.1311, 0.2315, 0.757], ["S", "2a", 0.0929, 0, 0.2239]], "relaxed_in": "r²SCAN", "starting_structure": "a calculated one from the Open Quantum Materials Database"}, "ground_state": {"method": "r²SCAN", "program": "our DFT code", "energy_above_hull_meV_per_atom": 9, "magnetic_order": "none"}, "notes_on_the_results": {"notes": ["Charges from +1 to −1 were calculated, in a supercell of 48 atoms whose images lie 10.5 Å apart. There, at one mean-value k-point, away from Γ, VASP relaxed ten defect structures with PBEsol, and then, with r²SCAN, the best at each charge that the defect held. A relaxation stops, often at its first step in the second functional, once it is predicted to gain under 4 meV more in the first or 8 meV in the second, and that gain is counted. One that runs out of steps may have up to 50 meV left. The size correction (after Kumagai and Oba) uses a static permittivity of 11.6 to 12.0 by axis, from our DFT code's perturbation theory with r²SCAN. That functional gives this crystal a direct gap of only 0.30 eV, so the permittivity is a rough one, from a coarse k-mesh that avoids the points of high symmetry.", "VASP then ran HSE06 on two of the defect's structures and on the perfect cell, with the atoms held. Those are the states that were stable in r²SCAN or might become so, and the hybrid hasn't tested any other charge. The valence-band top is the perfect cell's highest level, moved by r²SCAN's step from its k-point to the true top, and the gap of 1.0 eV is HSE06's by our DFT code.", "As the Fermi level rises through the gap, the defect's charge goes from 0 to −1. (0/−1) is shallow: no deeper state of its hole was found, and a hydrogen-like model with a calculated band mass of 0.44 free-electron masses binds it by roughly 0.043 eV. No positive state was found to be stable in the gap.", "Counting from the valence-band top, the study from r²SCAN's energies, in the same gap, has (0/−1) shallow, about 0.043 eV from the valence-band top by a hydrogen-like model.", "At a charge of −1, it has 1 S at 2.46 Å and 3 Se at 2.56 to 2.60 Å, where Cd had 1 S at 2.57 Å and 3 Se at 2.65 Å.", "In HSE06 some of the charge is in a band at a charge of 0, so that state is left out.", "These further numbers aren't settled. A state at a charge of 0 isn't counted, since some of the charge is in a band. If it is counted, then by HSE06's own states, at 0 and −1, (0/−1) lies 0.15 eV above the valence-band top. The energy of so spread a hole depends on the cell. At its one k-point, the perfect crystal's highest filled level lies 0.14 eV below the valence-band top, and the hole gains up to 0.12 eV by exchange with itself."], "on_the_method": {"known_error": "Only two deep acceptors' levels were checked, which were 0.06 and 0.13 eV deeper than measured."}}, "run_times": {"this_property": ["Our DFT code, r²SCAN single point (8 atoms, 60 k-points): 16 s on 4 vCPUs (Intel Xeon Platinum 8175M).", "Our DFT code, HSE06 single point with band energies (8 atoms, 80 k-points, bands at 1 k-point): 80 s on 16 vCPUs (AMD EPYC).", "Our DFT code, r²SCAN single point with band energies (8 atoms, 5×5×5 k-mesh, bands at 4 k-points): 15 s on 4 vCPUs (AMD EPYC).", "Our DFT code, r²SCAN DFPT permittivity and Born charges with their ground state (8 atoms, 48 k-points): 2.5 min on 16 vCPUs (AMD EPYC).", "Our DFT code, r²SCAN DFPT Γ-point phonons with their ground state (8 atoms, 48 k-points): 15 min on 16 vCPUs (AMD EPYC).", "pydefect, finite-size charge corrections, 10 runs: 2 s each on 4 vCPUs, summing to 20 s.", "Its runs, timed or not, include those on the perfect crystal, and the semilocal search for the defect's structures."]}}